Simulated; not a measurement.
{"formula": "Mn3Zn2N", "space_group": "P4_132", "property": "Bader charges", "method": {"name": "r²SCAN, with Bader's analysis of the density", "program": "our DFT code", "known_error": "In our tests on over 100 crystals, our DFT code's and VASP's mean charges of an element differed by 0.01 e in the median, and by about 0.3 e at most, in perchlorates, where our DFT code's match a calculation with all the electrons."}, "notes": ["A Bader charge is not an oxidation state: in a salt it's usually smaller, and in an alloy it also counts how the atoms share the space.", "Our own script averages the atoms' charges, and gives any maximum of the density on a bond between two like atoms of a non-metal or metalloid to those atoms.", "Electrons between the atoms, as in an electride, count as an atom's unless the density has a maximum there.", "The remaining notes are on the crystal's structure and ground state.", "r²SCAN can give a metal moments that are too large, or that the real one lacks, and can choose the wrong order.", "r²SCAN's large moments on Mn made several metals' volumes over 5% too large in our tests."], "caution": "The crystal's structure or ground state is in some doubt; see the notes after the results.", "values": {"mean_charges_e": {"Mn": 0.72, "Zn": -0.3, "N": -1.55}, "mean_basin_volumes_Å3": {"Mn": 11.1, "Zn": 14.0, "N": 10.2}}, "structure": {"cell": {"a": 6.589}, "sites": [["Mn", "12d", 0.125, 0.2102, 0.4602], ["Zn", "8c", 0.0707, 0.0707, 0.0707], ["N", "4a", 0.375, 0.375, 0.375]], "relaxed_in": "r²SCAN", "starting_structure": "a calculated one from the Alexandria database"}, "ground_state": {"method": "r²SCAN", "program": "our DFT code", "energy_above_hull_meV_per_atom": 22, "magnetic_order": "antiferromagnetic", "kind_of_order_is_decided_in_this_method": false}, "notes_on_the_results": {"notes": ["The remaining notes are on the crystal's structure and ground state.", "The magnetic order is undecided, since the lowest states are too close to rank with confidence.", "A non-collinear magnetic order, of which none was calculated, is likely to be lower.", "In its magnetic order, a distortion strains the crystal by up to 0.3% and shifts atoms by up to 0.04 Å, which is averaged out in the structure that is given."]}, "run_times": {"this_property": ["Our DFT code, r²SCAN single point with Bader charges (24 atoms, 500 k-points, spin-polarised): 2.5 min on 16 vCPUs (AMD EPYC)."]}}